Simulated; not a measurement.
{"material": "amorphous SiO₂/largely crystalline HfO₂ with an oxide layer of 50% Al and 50% Na", "family": "dipole layers between amorphous silica and largely crystalline hafnia", "design": {"dopant": "Na", "codopant": "Al", "share": 50}, "added_cations_1e14_per_cm2": {"Al": 3.63, "Na": 3.63}, "method": "Learned potentials made this structure. NEP89 quenched the two films, and PET-MAD relaxed them, and then, with every mass set to 25 u, melted the middle of the stack at 5000 K, held it at 3200 K for 4.5 ps, cooled it to 1400 K in 9 ps and then to 100 K, and relaxed it. r²SCAN at 500 eV (PAW, Γ point, dipole correction) then relaxed it for up to 12 steps, towards 0.12 eV/Å. Atoms tagged 0 stayed where the potentials put them, and those tagged 2 moved as one body. The undoped stacks' and crystalline oxides' values were calculated beforehand in the DFT code, with the same PAW files. A threshold shift is the vacuum step of a blank, which is the same stack with a layer of HfO₂, less this stack's.", "check_against_measurements": "This method missed its check: for six elements, differences between mean shifts were 0.32 V off, where 0.25 was allowed and predicting no change gives 0.44. That supports a large change's direction, and not its size. The other quantities are unchecked. Measured with Al alone, in other stacks: +40 mV for each 10¹⁴/cm² (Suarez-Segovia et al., IEEE Electron Device Letters), and +0.12 V for 0.56 nm of its oxide (Zheng et al., IEEE Transactions on Electron Devices, 2022). No measured shift was compared for Na.", "limits": "There is no silicon channel, gate metal or fixed charge, and the layer was put at the interface by hand. The potentials have no explicit long-range electrostatics. PET-MAD's energies favour large dipoles more than r²SCAN's do, so it probably exaggerates differences between layers. The slab's free faces can set its gap. The melt's height is fixed by an assumed volume for each oxide, which the added thickness mostly repeats.", "note": "This is one small glass. Its step scatters from glass to glass by 0.6 to 1.2 V, depending on the layer, so only the mean of many is a prediction. A state's shares are as the DFT code divides it among the atoms, and another division would give other shares.", "zero_of_the_shifts": "The blank only adds HfO₂ to HfO₂, which should shift nothing, yet its vacuum step lies 0.26 ± 0.05 V from that of the stack with no layer, for an unknown cause. So the zero of these shifts is unsure by about that much, and those from the blank were mostly more negative than the measured ones.", "threshold_shift_of_all_cells_V": {"mean": -0.811, "standard_error": 0.077, "cells": 125, "mean_from_the_stack_with_no_layer": -0.545}, "r2SCAN": {"vacuum_step_hafnia_less_silica_eV": -1.585, "slab_gap_eV": 4.083, "highest_filled_state_shares": {"Si": 0.02, "O": 0.95, "Hf": 0.01, "Al": 0.01, "Na": 0.01}, "lowest_empty_state_shares": {"Si": 0.0, "O": 0.4, "Hf": 0.6, "Al": 0.0, "Na": 0.0}, "threshold_shift_V": -0.507, "largest_force_left_eV_per_angstrom": 0.144, "dopants": {"Al": {"effective_coordination_number": 4.36, "oxygen_bond_angstrom": 1.796, "share_of_its_oxygens_on_Si": 0.31, "share_of_its_oxygens_on_Hf": 0.75}, "Na": {"effective_coordination_number": 4.26, "oxygen_bond_angstrom": 2.466, "share_of_its_oxygens_on_Si": 0.5, "share_of_its_oxygens_on_Hf": 0.56}}, "Si_O_Si_bridges": 43, "oxygens_on_one_Si": 10, "O_O_bonds": 0}, "structure_from_the_learned_potentials": {"cell_angstrom": [10.5, 10.5, 28.0], "elements": "Si O Si Si Si O O O O Si O O Si O O O O O Si O O Si O O Si Si O Si O Si O O O O Si O O Si O Si O O O Si Si O Si Si Si O Si O O O Si O O O O O O O O Si O O O O O Si O O O Hf Hf Hf Hf Hf Hf O Hf O Hf O O O O O Hf Hf O O O O Hf O O O Hf O O O O O Hf O O O O Hf Hf Hf Hf O O O O O O O O Hf O Hf O O O Hf O O O O Hf O O O O Hf O Hf O O Hf O Al O O Na Na O O O Al Na O Al O Al O Na", "tags": "1111011000111011111000110010011000100100011110010011110001100100001101111212212111112121222112222111121212112122121122111121122111221122222212221111111111111111", "positions_angstrom": [[8.498, 7.193, 11.987], [8.812, 8.069, 13.244], [5.629, 6.598, 11.096], [2.208, 7.136, 9.514], [8.864, 7.868, 6.378], [10.225, 1.847, 11.876], [1.423, 5.916, 10.367], [5.533, 2.681, 6.716], [7.373, 4.471, 6.076], [2.384, 2.802, 8.931], [1.398, 7.034, 12.734], [9.264, 3.696, 10.239], [5.62, 3.738, 14.105], [10.433, 10.126, 8.607], [4.09, 9.952, 10.264], [8.744, 1.16, 9.812], [8.637, 8.051, 10.558], [3.509, 1.911, 9.686], [7.704, 7.426, 9.376], [9.747, 3.645, 5.427], [7.304, 3.575, 8.52], [9.928, 2.061, 5.807], [7.699, 2.412, 11.893], [9.634, 5.964, 11.89], [4.35, 5.27, 8.836], [6.373, 3.944, 7.226], [2.224, 8.296, 10.614], [0.784, 9.171, 7.594], [3.167, 4.187, 8.716], [1.615, 3.204, 13.761], [2.241, 2.309, 12.541], [6.188, 0.344, 5.697], [8.029, 0.079, 7.542], [1.421, 7.861, 8.28], [1.267, 1.792, 11.357], [2.064, 2.247, 7.468], [4.922, 0.519, 8.05], [6.214, 1.789, 12.202], [10.311, 8.581, 6.458], [8.949, 4.845, 6.208], [3.718, 6.763, 8.915], [0.77, 2.144, 14.732], [7.0, 6.468, 12.016], [8.537, 4.477, 9.051], [4.673, 0.808, 9.638], [1.906, 10.106, 6.911], [2.13, 1.106, 6.335], [8.956, 2.276, 10.949], [5.07, 1.144, 6.55], [5.334, 5.141, 7.567], [2.828, 9.661, 11.192], [4.401, 7.058, 12.041], [5.807, 1.249, 10.702], [7.927, 5.84, 9.55], [7.746, 10.481, 5.937], [3.649, 1.097, 5.751], [9.071, 6.394, 5.703], [5.184, 5.228, 10.258], [5.208, 2.992, 12.692], [9.815, 1.931, 7.436], [0.899, 1.515, 5.336], [1.624, 0.25, 11.072], [9.45, 4.824, 7.766], [9.256, 0.728, 8.375], [8.181, 7.773, 7.863], [7.981, 8.925, 5.497], [0.906, 4.442, 12.885], [6.388, 0.804, 13.476], [8.751, 1.072, 5.22], [0.759, 5.828, 11.917], [6.16, 7.636, 9.87], [1.199, 2.719, 10.009], [1.752, 9.185, 18.41], [7.218, 9.353, 22.351], [5.599, 7.922, 17.266], [8.968, 6.768, 21.252], [5.466, 1.517, 21.25], [3.908, 5.317, 18.61], [5.466, 6.766, 21.254], [5.583, 7.861, 15.281], [7.314, 5.284, 18.682], [8.652, 2.912, 16.315], [7.529, 1.81, 15.164], [2.935, 7.369, 14.784], [1.965, 0.148, 22.721], [9.048, 6.661, 19.135], [0.221, 5.36, 20.773], [2.075, 6.146, 19.06], [0.217, 9.355, 22.352], [1.966, 6.767, 21.257], [0.214, 0.109, 20.768], [0.307, 1.35, 17.069], [5.765, 4.082, 18.345], [3.715, 0.104, 20.766], [0.217, 4.103, 22.354], [7.218, 2.63, 20.962], [1.964, 2.953, 22.778], [5.518, 6.578, 19.128], [8.943, 7.996, 17.51], [1.933, 1.147, 19.169], [7.37, 6.588, 17.185], [8.968, 8.204, 22.779], [8.954, 0.479, 14.796], [5.466, 0.145, 22.723], [7.137, 0.002, 18.59], [0.218, 7.886, 20.962], [2.559, 3.724, 14.964], [0.626, 3.788, 17.584], [8.965, 0.146, 22.727], [3.519, 10.316, 18.58], [8.968, 1.518, 21.252], [3.717, 9.353, 22.35], [0.193, 10.489, 18.651], [1.967, 8.207, 22.78], [5.352, 1.335, 19.112], [4.248, 6.256, 16.903], [7.219, 0.103, 20.766], [3.716, 7.879, 20.965], [5.432, 9.366, 18.764], [8.93, 9.346, 18.993], [3.461, 1.17, 16.966], [5.094, 2.428, 17.39], [0.216, 2.637, 20.959], [1.957, 2.634, 16.586], [3.344, 3.624, 17.721], [7.218, 7.88, 20.963], [8.964, 5.395, 22.724], [1.778, 8.409, 16.389], [8.998, 1.424, 18.974], [10.258, 9.404, 16.772], [5.467, 2.953, 22.776], [3.713, 5.352, 20.77], [0.221, 5.491, 18.579], [5.307, 2.744, 15.405], [7.214, 5.354, 20.768], [3.716, 2.63, 20.963], [5.465, 5.394, 22.726], [3.715, 4.102, 22.354], [8.968, 2.954, 22.78], [1.964, 1.519, 21.248], [8.971, 4.179, 18.702], [5.467, 8.204, 22.777], [7.217, 4.101, 22.352], [1.967, 5.396, 22.733], [4.455, 6.524, 15.152], [1.463, 9.889, 15.108], [3.101, 9.38, 12.747], [0.187, 9.206, 12.914], [9.071, 4.578, 13.706], [7.312, 9.128, 17.036], [3.689, 8.947, 16.969], [0.248, 6.884, 17.07], [0.034, 0.43, 15.5], [3.898, 10.333, 14.683], [6.689, 1.161, 16.948], [9.541, 2.739, 17.772], [7.234, 3.614, 14.185], [3.022, 7.621, 13.003], [4.97, 5.17, 14.254], [7.208, 9.156, 14.246]]}, "structure_after_r2SCAN": {"cell_angstrom": [10.5, 10.5, 28.0], "elements": "Si O Si Si Si O O O O Si O O Si O O O O O Si O O Si O O Si Si O Si O Si O O O O Si O O Si O Si O O O Si Si O Si Si Si O Si O O O Si O O O O O O O O Si O O O O O Si O O O Hf Hf Hf Hf Hf Hf O Hf O Hf O O O O O Hf Hf O O O O Hf O O O Hf O O O O O Hf O O O O Hf Hf Hf Hf O O O O O O O O Hf O Hf O O O Hf O O O O Hf O O O O Hf O Hf O O Hf O Al O O Na Na O O O Al Na O Al O Al O Na", "tags": "1111011000111011111000110010011000100100011110010011110001100100001101111212212111112121222112222111121212112122121122111121122111221122222212221111111111111111", "positions_angstrom": [[8.499, 7.178, 11.979], [8.829, 8.0, 13.29], [5.626, 6.643, 11.04], [2.234, 7.175, 9.498], [8.864, 7.868, 6.378], [10.346, 1.874, 11.884], [1.434, 6.0, 10.344], [5.533, 2.681, 6.716], [7.373, 4.471, 6.076], [2.384, 2.802, 8.931], [1.363, 7.187, 12.697], [9.232, 3.706, 10.271], [6.001, 4.148, 13.807], [10.433, 10.126, 8.607], [4.21, 10.008, 10.277], [8.8, 1.178, 9.829], [8.636, 8.084, 10.574], [3.504, 1.913, 9.686], [7.722, 7.437, 9.375], [9.747, 3.645, 5.427], [7.304, 3.575, 8.52], [9.928, 2.061, 5.807], [7.86, 2.216, 12.026], [9.659, 6.001, 11.862], [4.35, 5.27, 8.836], [6.373, 3.944, 7.226], [2.286, 8.372, 10.564], [0.784, 9.171, 7.594], [3.167, 4.187, 8.716], [1.902, 3.406, 13.576], [2.432, 2.426, 12.369], [6.188, 0.344, 5.697], [8.029, 0.079, 7.542], [1.421, 7.861, 8.28], [1.359, 1.852, 11.312], [2.064, 2.247, 7.468], [4.922, 0.519, 8.05], [6.262, 1.882, 12.144], [10.311, 8.581, 6.458], [8.949, 4.845, 6.208], [3.718, 6.763, 8.915], [1.083, 2.406, 14.582], [6.987, 6.516, 11.968], [8.537, 4.477, 9.058], [4.722, 0.873, 9.62], [1.906, 10.106, 6.911], [2.13, 1.106, 6.335], [9.051, 2.275, 10.986], [5.07, 1.144, 6.55], [5.334, 5.141, 7.567], [2.895, 9.74, 11.125], [4.382, 7.134, 11.94], [5.871, 1.41, 10.618], [7.953, 5.856, 9.557], [7.746, 10.481, 5.937], [3.649, 1.097, 5.751], [9.071, 6.394, 5.703], [5.195, 5.25, 10.244], [5.486, 3.276, 12.515], [9.815, 1.931, 7.436], [0.899, 1.515, 5.336], [1.677, 0.306, 10.988], [9.45, 4.824, 7.766], [9.256, 0.728, 8.375], [8.181, 7.773, 7.863], [7.981, 8.925, 5.497], [1.134, 4.578, 12.74], [6.258, 0.922, 13.425], [8.751, 1.072, 5.22], [0.778, 5.934, 11.882], [6.17, 7.662, 9.818], [1.176, 2.753, 9.963], [2.105, 9.612, 18.155], [7.626, 9.832, 22.025], [5.941, 8.341, 16.963], [9.376, 7.248, 20.926], [5.874, 1.997, 20.923], [4.304, 5.704, 18.3], [5.874, 7.246, 20.927], [5.83, 8.278, 14.978], [7.695, 5.73, 18.361], [9.094, 3.434, 15.949], [7.97, 2.321, 14.836], [3.138, 7.589, 14.645], [2.373, 0.627, 22.394], [9.425, 7.104, 18.82], [0.629, 5.84, 20.446], [2.471, 6.583, 18.706], [0.625, 9.835, 22.026], [2.374, 7.247, 20.93], [0.622, 0.589, 20.441], [0.608, 1.737, 16.82], [6.166, 4.507, 18.064], [4.123, 0.584, 20.439], [0.625, 4.583, 22.027], [7.626, 3.11, 20.635], [2.372, 3.433, 22.451], [5.928, 7.034, 18.799], [9.291, 8.421, 17.206], [2.327, 1.62, 18.812], [7.793, 6.951, 16.785], [9.376, 8.684, 22.453], [9.267, 0.831, 14.546], [5.874, 0.625, 22.396], [7.517, 0.449, 18.272], [0.626, 8.365, 20.635], [2.93, 3.932, 14.712], [1.034, 4.169, 17.346], [9.373, 0.626, 22.4], [3.898, 10.719, 18.277], [9.376, 1.997, 20.925], [4.125, 9.833, 22.024], [0.55, 10.9, 18.366], [2.375, 8.687, 22.454], [5.799, 1.779, 18.811], [4.684, 6.613, 16.616], [7.627, 0.583, 20.44], [4.124, 8.359, 20.638], [5.809, 9.814, 18.448], [9.289, 9.784, 18.696], [3.924, 1.538, 16.68], [5.514, 2.846, 17.095], [0.624, 3.117, 20.632], [2.346, 2.928, 16.384], [3.748, 4.006, 17.434], [7.626, 8.36, 20.636], [9.372, 5.875, 22.397], [2.109, 8.769, 16.147], [9.382, 1.895, 18.69], [10.598, 9.795, 16.493], [5.875, 3.433, 22.45], [4.121, 5.832, 20.444], [0.61, 5.904, 18.259], [5.83, 3.203, 15.162], [7.622, 5.834, 20.442], [4.124, 3.11, 20.636], [5.873, 5.874, 22.4], [4.124, 4.582, 22.027], [9.376, 3.434, 22.453], [2.372, 1.999, 20.922], [9.34, 4.623, 18.354], [5.875, 8.684, 22.45], [7.625, 4.581, 22.025], [2.375, 5.876, 22.406], [4.765, 6.895, 14.868], [1.857, 10.273, 14.936], [3.169, 9.48, 12.667], [0.051, 9.327, 12.557], [8.943, 5.78, 14.577], [7.655, 9.53, 16.731], [4.036, 9.281, 16.738], [0.561, 7.25, 16.73], [0.38, 0.792, 15.236], [4.347, 10.465, 14.366], [7.191, 1.651, 16.663], [9.93, 3.171, 17.456], [7.624, 4.116, 13.804], [3.012, 7.739, 12.87], [5.265, 5.525, 14.001], [7.483, 9.576, 14.109]]}, "run_times": ["melt and quench of 2 cells with the learned potential PET-MAD, 64 runs (160 atoms): 2,497 to 6,176 s each on 4 vCPUs (AMD EPYC, Intel Xeon).", "r²SCAN relaxation, 125 runs (160 atoms): 102 to 936 s each on 16 vCPUs (AMD EPYC, Intel Xeon).", "HSE06 single point, 4 runs (160 atoms): 386 to 855 s each on 16 vCPUs (AMD EPYC, Intel Xeon)."]}